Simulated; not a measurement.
{"formula": "Sc4SnSiC2", "space_group": "P-6m2", "property": "orbital make-up of the electronic states", "method": {"name": "r²SCAN, with Löwdin's projections of the states", "program": "our DFT code", "known_error": "In our tests on 61 crystals, our DFT code and VASP agreed within 0.05 eV on a centre and 1 point on a share nine times in ten, but another choice of orbitals often changes a share by 10 to 60% of itself, and typically moves a centre by 0.1 eV, or by 0.3 for an early metal's d and 0.7 for a metal's p."}, "notes": ["Our DFT code projects the states on free atoms' orbitals, made orthogonal by Löwdin's method, and our own script averages over energy, so counts and shares are approximate.", "A shell's centre is the mean energy of the middle 80% of its filled states, over all its element's atoms, and its marks are the means around their 10% and 90% points. Its count includes its share of the bonds, so a formally empty shell has one too.", "Energies are from the Fermi level, and states are counted down to −17 eV. A shell may have gaps between its marks, so its centre is a mean and needn't be a level. Weight in a distant band can pull a mark far out, and the centre too.", "Densities of states are of both spins, and are converged to about 5%, except beside narrow peaks and in dips. Those at the Fermi level are averaged over about 0.1 eV, so beside a steep edge they take in its tail.", "The rest of the states lies in shells that aren't named, such as most elements' outer s, or in no orbital, as between the atoms. Most metals' empty p shells aren't projected on, so their neighbours' counts and shares take in part of that weight.", "The d shell of Sc is wide enough to take in part of the neighbours' states, so its weight in the filled states and at the Fermi level can be too high.", "These states are calculated without spin–orbit coupling, which would split Sn 5p."], "structure": {"cell": {"a": 3.342, "c": 14.327}, "sites": [["Sc", "2g", 0, 0, 0.3484], ["Sc", "2h", "1/3", "2/3", 0.1776], ["Sn", "1a", 0, 0, 0], ["Si", "1d", "1/3", "2/3", 0.5], ["C", "2i", "2/3", "1/3", 0.2598]], "relaxed_in": "r²SCAN", "starting_structure": "a calculated one from the Open Quantum Materials Database"}, "values": {"filled_shells": {"Sc 3d": {"electrons_per_atom": 1.7, "centre_eV": null, "lower_mark_eV": null, "upper_mark_eV": -0.9}, "Sn 5s": {"electrons_per_atom": 1.5, "centre_eV": -7.04, "lower_mark_eV": -9.4, "upper_mark_eV": -3.0}, "Sn 5p": {"electrons_per_atom": 2.9, "centre_eV": null, "lower_mark_eV": null, "upper_mark_eV": -0.8}, "Si 3p": {"electrons_per_atom": 3.0, "centre_eV": -2.0, "lower_mark_eV": -4.8, "upper_mark_eV": -0.8}, "C 2p": {"electrons_per_atom": 3.5, "centre_eV": -1.98, "lower_mark_eV": -3.3, "upper_mark_eV": -1.2}}, "states_at_the_fermi_level_per_eV_per_atom": 0.2, "mean_states_per_eV_per_atom_in_ranges_from_the_fermi_level": {"−1.5 to 0 eV": 0.64, "−0.3 to 0 eV": 0.17, "0 to 0.3 eV": 0.31, "0 to 1.5 eV": 0.36}, "shares_at_the_fermi_level_percent": {"Sc 3d": 55, "Si 3p": 20, "Sn 5p": 16, "Sn 5s": 2, "C 2p": 1, "the rest": 6}, "states_at_the_fermi_level_per_eV_per_atom_of_its_element": {"Sc 3d": 0.22, "Sn 5s": 0.033, "Sn 5p": 0.26, "Si 3p": 0.33, "C 2p": 0.012}}, "ground_state": {"method": "r²SCAN", "program": "our DFT code", "energy_above_hull_meV_per_atom": 76, "magnetic_order": "none"}, "notes_on_the_results": {"notes": ["Part of Sc 3d lies far down, among the s bands, which pull its lower mark down to −7.3 eV, and can pull its centre too, which comes out at −2.21 eV, so neither is given as a value.", "Part of Sn 5p lies far down, among the s bands, which pull its lower mark down to −6.5 eV, and can pull its centre too, which comes out at −2.40 eV, so neither is given as a value.", "Within 1.5 eV of the Fermi level the density of states, per eV and atom and averaged over about 0.1 eV, is highest (1.96) at −1.25 eV. It stays above half of that from −1.78 to −1.02 eV, which reaches beyond those 1.5 eV. Within 1.5 eV of the Fermi level it is lowest (0.15) at −0.50 eV."]}, "run_times": {"this_property": ["Our DFT code, r²SCAN single point with density of states (8 atoms, 432 k-points, 2,645-point k-mesh for the density of states): 73 s on 4 vCPUs (Intel Xeon)."]}}